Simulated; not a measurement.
{"formula": "FePd2", "space_group": "I4/mmm", "property": "dilute substitutional solute", "of": {"solute": "Al"}, "method": {"name": "r²SCAN supercell, relaxed in a fixed cell and corrected for its strain", "program": "dft", "known_error": "In pure non-magnetic metals, plain r²SCAN missed 22 measured heats of solution by 0.13 eV on average and up to 0.5, 32 changes of volume by 0.6 Å³ and up to 3.8, with transition metals' the worst, and 18 bindings with a vacancy by 0.07 eV and up to 0.2, and all three heats at saturation were 0.3 to 0.7 eV too high; no compound was checked; no magnet was checked in this functional."}, "notes": ["One atom of Al took the place of one of Fe or Pd in a ferromagnetic supercell of 51 atoms that repeats every 9.8 Å, and the atoms were relaxed in the fixed cell. Each of two unlike sites was calculated.", "The remaining notes are on the crystal's structure and ground state.", "r²SCAN can give a metal moments that are too large, or that the real one lacks, and can choose the wrong order."], "values": {"replaces": "Fe", "heat_of_solution_from_its_element_eV": -2.01, "chemical_potential_of_the_replaced_atom_for_that_heat_from_its_element_eV": -0.19, "heat_of_solution_at_saturation_eV": 0.18, "change_of_volume_Å3_per_solute_atom": 1.2}, "structure": {"cell": {"a": 2.745, "c": 11.269}, "sites": [["Fe", "2a", 0, 0, 0], ["Pd", "4e", 0, 0, 0.3418]], "relaxed_in": "r²SCAN", "starting_structure": "a calculated one from the Alexandria database"}, "ground_state": {"method": "r²SCAN", "program": "dft", "energy_above_hull_meV_per_atom": 0, "magnetic_order": "ferromagnetic"}, "notes_on_the_results": {"notes": ["Its heat of solution on Fe is −2.01 eV, counted from fcc Al (space group Fm-3m), so dissolving it gives off heat. That is for the growth of the host that favours the solute most, with a chemical potential, counted from the element at 0 K, of −0.19 eV for Fe, in equilibrium with solid Fe₂Pd₇ (structure by analogy). The heat would be −1.42 eV on Pd, in the growth that favours each. So those differences needn't be site preferences. The Al prefers the site of Fe to that of Pd by 0.68 eV where the host is grown poorest in Fe, and the site of Fe to that of Pd by 0.40 eV where it is poorest in Pd. At saturation the heat on Fe is 0.18 eV, with chemical potentials, counted from the elements at 0 K, of −2.00 eV for Al and 0.00 eV for Fe, in equilibrium with solid Pd₂Al from the Materials Project. The higher the heat at saturation, the less dissolves.", "With the Al on Fe, relaxing moves the nearest atoms: 8 Pd by 0.06 Å inwards; 4 Fe by 0.15 Å outwards. The Al stays on the site, and as nearest neighbours has 8 Pd at 2.57 Å and 4 Fe at 2.89 Å. By the cell's stress and the host's bulk modulus, each atom of Al would swell the crystal by 1.2 Å³, or 9% of a mean atom's volume. The Al has next to no moment. It changes the crystal's net moment by −3.96 μB.", "On Pd the Al would change the volume by −0.5 Å³, and has 8 Pd at 2.65 to 2.68 Å and 4 Fe at 2.82 Å.", "No site between the atoms was calculated. Each cell was relaxed again after the Al had been pushed 0.3 Å off its place, so that no symmetry could hold it. That gained no more than 0.02 eV. A lower form may still have been missed. Zero-point motion and the entropy of vibrations are left out."]}, "run_times": {"this_property": ["Choice of a supercell: 4 s on 16 vCPUs (AMD EPYC).", "r²SCAN single point, 6 runs (spin-polarised): from 31 s (3 atoms, 3,264 k-points) to 7.2 min (51 atoms, 192 k-points) on 16 vCPUs, summing to 17 min.", "r²SCAN relaxation in a fixed cell, 6 runs (51 atoms, 3×3×3 k-mesh, spin-polarised): from 64 s to 6.2 min (both of those: 5 steps) on 16 vCPUs (Intel Xeon), summing to 19 min.", "Together these used 9.6 vCPU-hours.", "Its runs, timed or not, include those on the perfect crystal, but not any shared ones behind its elements' energies and its competing phases."]}}